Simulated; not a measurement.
{"material": "amorphous In₅₅Ga₁₇Zn₁₇Si₁₁ oxide", "family": "amorphous oxide semiconductors", "design": {"base": "In", "second": "Ga", "second_percent": 17, "third": "Zn", "third_percent": 17, "fourth": "Si", "fourth_percent": 11}, "nominal_atomic_percent": {"Ga": 6.88, "In": 22.27, "O": 59.51, "Si": 4.45, "Zn": 6.88}, "method": "One cell of this glass, which learned potentials quenched from the melt and DFT then relaxed. One cell's values scatter about the glass's. Springs kept the hot anions from pairing. So fast a quench leaves more disorder than a real glass has, and the composition may really crystallise or unmix. VASP then calculated the cells in r²SCAN+rVV10 at one k-point, without spin. A cell counts as relaxed if no force is over 0.15 eV/Å. A learned potential proposes how the ions follow a strain or a field, and directions in which it slides are pinned. That can leave one cell's modulus a fifth too high. The moduli are Voigt's averages, an upper bound. Neighbours are counted within 1.32 times the cation's usual distance to its three nearest anions, and their means are over the cations. The mean bond length averages each kind of bond's median. The formation energy is from the elements' crystals and molecules, whose runs had their own cutoff and k-meshes, with no correction. The electrons' responses are plain r²SCAN's. ε∞ is from our DFT code, by perturbation theory on a 3×3×3 mesh, with the cells as VASP had relaxed them. The ions' part of κ is VASP's, with Born charges from a finite field at one k-point. The spectrum is VASP's, of independent electrons on a 3×3×3 mesh, with the empty bands raised by HSE06's shift. Tauc's line is fitted where α is 30,000 to 200,000 per cm, and no gap is given where it ends well below the cells' lowest transitions. The index is at 633 nm, from our DFT code's ε∞, with that spectrum's dispersion.", "check_against_measurements": {"summary": "Against measurements on dense films and bulk glasses of oxides and oxynitrides, this method's mean error, and its root-mean-square error in a change, were: density 1% low and 5% (45 cases); Young's modulus 18% low and 21% (29 cases); index 1% high and 3% (34 cases); dielectric constant κ 3% low and 37% (76 cases); Tauc gap 13% low and 23% (31 cases, and 1 with no value). Over amorphous materials of all sorts, they were 1% high and 2% for 50 bond lengths, and 1% high and 13% for 53 coordination numbers. No formation energy or thermal conductivity was compared. Those cases had ε∞ from VASP's finite field at one k-point, so the index and κ with our DFT code's ε∞ haven't been compared with measurements.", "properties": {"density": {"bar": "met", "least_change_taken_as_resolved": "12%"}, "Young's modulus": {"bar": "missed, with an error in a change of 21% (23% among films), against a bar of 11% and 64% for predicting no change", "least_change_taken_as_resolved": "26%"}, "refractive index": {"bar": "missed, with an error in a change of 4.1% among films, against a bar of 3.5% and 19% for predicting no change", "least_change_taken_as_resolved": "7%"}, "dielectric constant κ": {"bar": "missed, with an error in a change of 37% (45% among films), against a bar of 15% and 90% for predicting no change", "least_change_taken_as_resolved": "57%"}, "mean bond length": {"bar": "missed, with an error in a change of 2.7% among films, against a bar of 2% and 22% for predicting no change", "least_change_taken_as_resolved": "4%"}, "mean coordination number": {"bar": "missed, with an error in a change of 13% (15% among films), against a bar of 10% and 69% for predicting no change", "least_change_taken_as_resolved": "17%"}}}, "atoms_in_the_cell": {"Ga": 7, "In": 23, "O": 60, "Si": 4, "Zn": 7}, "density_g_per_cm3": 6.129, "youngs_modulus_gpa": 106.894, "mean_coordination": 5.024, "mean_bond_length_angstrom": 2.053, "formation_energy_ev_per_atom": -1.952, "static_dielectric_constant": 14.201, "refractive_index": 2.054, "bulk_modulus_gpa": 109.843, "shear_modulus_gpa": 39.951, "electronic_dielectric_constant": 4.037, "hse06_gap_between_levels_at_gamma_ev": 2.828, "failures": [], "structure_from_the_learned_potential": {"cubic_cell_side_angstrom": 10.814, "positions_angstrom": {"Ga": [[3.619, 7.872, 0.922], [6.721, 7.729, 0.614], [7.092, 5.963, 8.714], [4.906, 6.115, 3.148], [2.298, 2.475, 10.334], [3.799, 6.115, 6.142], [3.076, 1.022, 7.759]], "In": [[0.156, 7.218, 6.737], [9.034, 10.005, 6.127], [6.451, 7.91, 5.894], [0.686, 1.255, 5.563], [8.957, 7.227, 3.526], [5.73, 0.563, 5.803], [8.13, 2.386, 7.205], [2.203, 4.596, 1.703], [1.546, 6.667, 3.972], [1.29, 9.956, 0.33], [10.349, 2.039, 1.54], [6.839, 4.672, 5.178], [4.873, 3.643, 7.668], [3.422, 9.093, 5.348], [10.094, 4.255, 4.456], [4.753, 0.278, 0.152], [1.612, 4.081, 7.201], [6.705, 9.662, 3.066], [2.374, 5.792, 9.578], [10.102, 4.71, 9.653], [10.624, 1.402, 8.837], [5.399, 2.709, 2.404], [8.992, 10.04, 0.863]], "O": [[8.901, 3.75, 0.744], [8.005, 6.288, 0.66], [4.756, 1.266, 4.015], [4.426, 7.768, 6.825], [2.37, 6.823, 1.807], [0.077, 7.894, 2.855], [7.783, 0.794, 5.098], [5.966, 2.072, 0.448], [6.312, 4.28, 9.073], [10.544, 10.491, 4.789], [6.153, 7.235, 9.685], [0.724, 5.551, 0.113], [6.39, 4.501, 1.564], [3.757, 1.642, 9.408], [9.604, 2.274, 3.507], [3.987, 10.667, 6.681], [10.543, 8.621, 10.749], [1.346, 2.814, 1.097], [3.216, 9.658, 0.844], [8.544, 3.905, 5.85], [7.024, 2.873, 3.692], [7.958, 9.412, 9.807], [0.805, 4.882, 3.16], [3.206, 7.612, 9.931], [5.485, 9.471, 4.716], [3.643, 1.376, 1.813], [8.899, 6.229, 8.905], [8.659, 5.196, 2.981], [8.069, 8.686, 4.737], [1.574, 8.155, 5.504], [0.297, 3.194, 5.933], [5.366, 9.969, 9.22], [9.59, 0.949, 7.115], [5.151, 7.084, 1.579], [5.956, 9.577, 1.11], [1.083, 3.293, 9.102], [1.33, 0.827, 10.099], [2.229, 2.002, 4.095], [1.349, 0.633, 7.429], [6.801, 6.15, 6.899], [4.815, 4.592, 5.63], [9.36, 1.072, 10.76], [3.386, 4.182, 10.722], [3.202, 2.672, 6.825], [0.745, 5.818, 8.139], [2.227, 5.26, 5.54], [7.226, 1.001, 8.821], [6.153, 2.41, 6.64], [7.848, 0.561, 2.509], [10.166, 6.327, 5.065], [4.034, 4.388, 2.954], [0.04, 10.719, 1.856], [9.909, 8.725, 7.527], [7.042, 9.727, 7.203], [8.086, 8.476, 1.95], [6.477, 6.444, 4.102], [2.661, 10.268, 3.671], [3.526, 5.262, 7.917], [9.123, 3.042, 8.918], [3.745, 7.031, 4.314]], "Si": [[3.263, 0.949, 3.365], [6.927, 10.232, 8.79], [8.093, 1.639, 3.728], [7.986, 4.911, 1.499]], "Zn": [[5.362, 4.018, 10.724], [7.769, 2.219, 10.335], [0.376, 7.138, 1.104], [4.675, 8.158, 8.764], [0.687, 9.681, 3.416], [3.209, 3.611, 4.763], [9.328, 8.088, 9.236]]}}, "structure_relaxed_by_dft": {"cubic_cell_side_angstrom": 10.807, "positions_angstrom": {"Ga": [[3.626, 7.878, 0.921], [6.735, 7.743, 0.597], [7.088, 5.957, 8.703], [4.906, 6.112, 3.136], [2.312, 2.472, 10.328], [3.8, 6.103, 6.141], [3.064, 1.013, 7.751]], "In": [[0.149, 7.212, 6.739], [9.021, 10.0, 6.13], [6.447, 7.911, 5.891], [0.676, 1.254, 5.548], [8.946, 7.227, 3.527], [5.715, 0.562, 5.795], [8.116, 2.387, 7.216], [2.194, 4.59, 1.7], [1.54, 6.661, 3.969], [1.305, 9.959, 0.337], [10.339, 2.044, 1.549], [6.838, 4.672, 5.169], [4.859, 3.619, 7.673], [3.416, 9.08, 5.341], [10.087, 4.253, 4.462], [4.763, 0.296, 0.146], [1.609, 4.08, 7.198], [6.696, 9.658, 3.061], [2.372, 5.796, 9.577], [10.097, 4.71, 9.646], [10.62, 1.401, 8.835], [5.396, 2.709, 2.408], [9.003, 10.037, 0.869]], "O": [[8.89, 3.731, 0.766], [8.017, 6.279, 0.647], [4.743, 1.265, 4.004], [4.422, 7.759, 6.821], [2.376, 6.812, 1.807], [0.071, 7.881, 2.851], [7.765, 0.782, 5.092], [5.97, 2.081, 0.454], [6.315, 4.267, 9.064], [10.522, 10.479, 4.783], [6.141, 7.227, 9.671], [0.718, 5.542, 0.119], [6.379, 4.51, 1.574], [3.788, 1.674, 9.378], [9.605, 2.267, 3.522], [3.98, 10.645, 6.678], [10.541, 8.633, 10.741], [1.345, 2.806, 1.096], [3.233, 9.671, 0.843], [8.534, 3.888, 5.842], [7.021, 2.872, 3.69], [7.937, 9.39, 9.828], [0.803, 4.869, 3.162], [3.191, 7.622, 9.922], [5.473, 9.462, 4.71], [3.639, 1.387, 1.795], [8.903, 6.225, 8.88], [8.65, 5.194, 2.989], [8.065, 8.686, 4.735], [1.567, 8.151, 5.505], [0.289, 3.191, 5.94], [5.347, 9.963, 9.218], [9.576, 0.95, 7.113], [5.167, 7.093, 1.572], [5.958, 9.59, 1.104], [1.081, 3.287, 9.097], [1.377, 0.808, 10.056], [2.213, 1.996, 4.08], [1.334, 0.623, 7.416], [6.803, 6.146, 6.884], [4.817, 4.582, 5.63], [9.377, 1.068, 10.743], [3.388, 4.189, 10.718], [3.188, 2.663, 6.802], [0.75, 5.821, 8.142], [2.22, 5.254, 5.535], [7.226, 0.991, 8.832], [6.143, 2.398, 6.642], [7.851, 0.561, 2.501], [10.155, 6.325, 5.064], [4.025, 4.379, 2.95], [0.055, 10.723, 1.857], [9.895, 8.722, 7.524], [7.039, 9.703, 7.211], [8.085, 8.471, 1.949], [6.477, 6.455, 4.099], [2.659, 10.254, 3.663], [3.524, 5.247, 7.923], [9.112, 3.047, 8.925], [3.738, 7.028, 4.308]], "Si": [[3.249, 0.948, 3.345], [6.915, 10.217, 8.796], [8.091, 1.635, 3.729], [7.981, 4.909, 1.504]], "Zn": [[5.364, 4.031, 10.719], [7.771, 2.23, 10.343], [0.372, 7.139, 1.096], [4.66, 8.159, 8.746], [0.681, 9.666, 3.417], [3.207, 3.599, 4.754], [9.324, 8.082, 9.238]]}}, "run_times": ["r²SCAN response to a field in our DFT code, 4 runs (101 to 104 atoms): 29 to 35 s each on one H100."]}